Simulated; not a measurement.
{"formula": "CuC3NH4I", "space_group": "P-1", "property": "point defect", "of": {"defect": "O on N's site"}, "method": {"name": "r²SCAN+rVV10 supercell at one k-point, searched from several starting structures in PBEsol, corrected for its size, and set against HSE06's band edges", "program": "VASP 6.6.1, with our DFT code for the band edges and the permittivity, and pydefect 0.10.1 for the correction"}, "notes": ["Charges from +1 to −1 were calculated, in a supercell of 100 atoms whose images lie 10.3 Å apart. There, at one mean-value k-point, away from Γ, VASP relaxed nine defect structures with PBEsol, and then, with r²SCAN+rVV10, the best at each charge that the defect held. A relaxation stops, often at its first step in the second functional, once it is predicted to gain under 4 meV more in the first or 8 meV in the second, and that gain is counted. One that runs out of steps may have up to 50 meV left. The size correction (after Kumagai and Oba) uses a static permittivity of 4.2 to 5.9 by axis.", "The remaining notes are on the crystal's structure and ground state.", "Another structure of this formula may hold other molecules, as an isomer does, and then isn't a form of the same compound.", "r²SCAN binds monovalent Cu in halides too weakly against divalent Cu and the metal, by 0.3 to 0.5 eV for each Cu atom in our tests against measurement. So it makes the real CuCl, CuBr and CuI unstable, and halides with less Cu too stable.", "r²SCAN+rVV10 puts Cu's and Ag's filled d levels too high, so such a compound's gap is typically 0.6 to 1.1 eV too narrow, and can close."], "caution": "Some of these results are doubtful; see the notes after them.", "values": {"host_band_gap_eV": 2.03, "stable_charges": [0], "further_charges_may_be_stable": true, "transition_levels": [], "formation_energy_with_fermi_level_at_valence_band_top_eV": {"0": 1.39}, "formation_energy_with_fermi_level_in_mid_gap_eV": 1.39, "growth_for_these_energies": {"chemical_potentials_from_elements_at_0_K_eV": {"O": -2.56, "N": -1.03}, "in_equilibrium_with": ["the phases into which the crystal would decompose, in its place", "elemental C", "N₂ gas at 1000 K and 1 bar", "solid NH₄I from the Materials Project", "solid CH₄ from the Materials Project", "solid H₂O from the Materials Project"]}, "unpaired_electrons": {"0": 1}}, "structure": {"cell": {"a": 4.204, "b": 7.983, "c": 8.173, "alpha": 111.43, "beta": 102.87, "gamma": 93.07}, "sites": [["N", "2i", 0.1155, 0.1502, 0.1651], ["H", "2i", 0.1502, -0.0078, 0.7299], ["H", "2i", 0.2705, 0.4176, 0.032], ["H", "2i", 0.3819, 0.6455, 0.8532], ["H", "2i", 0.5077, 0.2731, 0.9037], ["Cu", "2i", 0.2769, 0.3587, 0.404], ["C", "2i", 0.0817, 0.9958, 0.8513], ["C", "2i", 0.1998, 0.1461, 0.0137], ["C", "2i", 0.4131, 0.3055, 0.0239], ["I", "2i", 0.1716, 0.6832, 0.407]], "relaxed_in": "r²SCAN+rVV10", "starting_structure": "a measured one from the Crystallography Open Database"}, "ground_state": {"method": "r²SCAN+rVV10", "program": "our DFT code", "energy_above_hull_meV_per_atom": 189, "magnetic_order": "none"}, "notes_on_the_results": {"notes": ["Aligned by the mean electrostatic potential, HSE06's valence-band top lies 0.64 eV below r²SCAN+rVV10's, and its conduction-band bottom 0.26 eV above r²SCAN+rVV10's, whose gap is 1.12 eV with the supercell's settings. These values leave out spin–orbit coupling, which narrows the ground state's gap by 0.06 eV. Unless it is said below, a deep level stays put while those edges move, so its depth changes by that edge's shift.", "The defect is neutral at every Fermi level, with no level in the gap. It isn't clear whether one of its orbitals shifts with a band edge from r²SCAN to HSE06, which leaves its donor level (between 1.67 and 2.03 eV below the conduction-band bottom) unsettled.", "At a charge of 0, with one unpaired electron and 74% of the atoms' spin on one N, one O and two C, it has 2 C at 1.38 Å, where N had 2 C at 1.35 Å, and one Cu atom has moved 0.9 Å away from the defect's site.", "By these energies the crystal can't form from H₂, I₂ and N₂ at 1000 K and 1 bar (−0.71 eV for H, −1.06 eV for I and −1.03 eV for N), so, of the growths that its competing phases allow, the one that needs the least of those gases is taken, whether or not it is the best. These energies put the crystal 189 meV per atom above its competing phases of other formulas, so it is taken as level with them, which narrows the chemical potentials' range or fixes them.", "At a charge of −1 the extra electrons spread widely from each of the search's usual starting structures that settled in PBEsol, whose conduction band lies too low. So three distorted starting structures were relaxed again at a k-point where that band lies 0.05 eV higher. None gave a settled structure with those electrons localised in the gap. A DX centre isn't ruled out.", "The charge +1 would be stable if its energy weren't taken to move with the valence-band top from r²SCAN to HSE06. In our runs HSE06 gave about two thirds of such defects a positive charge, so any level near that band may be wrong, and +1 may be stable.", "These numbers aren't settled, and are only for information. With the Fermi level at the valence-band top, the formation energy came out at 2.31 eV at a charge of +1 and 4.01 eV at −1.", "No growth is in equilibrium with so unstable a crystal. Its own atoms' chemical potentials are on average 0.19 eV higher than those that are used, and one element's may be many times that, which would shift the formation energies, but not the levels.", "In our runs such a defect very seldom keeps an odd electron at every Fermi level, so another stable charge and its level may well have been missed. Only the nearest neighbours are listed, so longer bonds may be left out.", "The remaining notes are on the crystal's structure and ground state.", "Its volume ends 6% smaller than in the measured structure from which it began. The calculation leaves out thermal and zero-point expansion.", "Another structure of this formula, a measured one (COD 7217320) in space group Pcca, lies 5 meV per atom below the crystal."], "on_the_method": {"known_error": "Twenty donors' levels were 0.15 eV from measured ones on average, but the seven deeper than 0.1 eV were 0.4 off and the worst 1.4; formation energies were 0.5 eV off for Schottky and Frenkel pairs, nearly all in halides, and a like calculation of neutral oxygen vacancies was 0.8 eV off."}}, "run_times": {"this_property": ["Our DFT code, r²SCAN single point (20 atoms, 48 k-points): 27 s on 4 vCPUs (Intel Xeon).", "Our DFT code, r²SCAN single point (20 atoms, 168 k-points): 22 s on 16 vCPUs (Intel Xeon).", "Our DFT code, r²SCAN single point with band energies, 4 runs (20 atoms): from 8 s (48 k-points, bands at 30 k-points) to 12 s (48 k-points, bands at 170 k-points) on 16 vCPUs (Intel Xeon), summing to 41 s.", "Our DFT code, HSE06 single point with band energies (20 atoms, 72 k-points, bands at 6 k-points): 5.3 min on 16 vCPUs (Intel Xeon).", "Our DFT code, r²SCAN DFPT Γ-point phonons, permittivity and Born charges with their ground state (20 atoms, 112 k-points, further k-points of its own for the field's response): 2.0 min on 16 vCPUs (Intel Xeon).", "pydefect, finite-size charge corrections, 8 runs: 2 to 3 s each on 4 vCPUs (AMD EPYC), summing to 17 s.", "Its runs, timed or not, include those on the perfect crystal, and any on an element, but not those behind its hull of competing phases."]}}